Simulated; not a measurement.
{"formula": "Ca2Pd4AuGa3", "space_group": "P-4m2", "property": "electric field gradients and quadrupole couplings", "method": {"name": "r²SCAN", "program": "our DFT code", "known_error": "These runs use's own PAW data, which differ from the ground state's."}, "notes": ["The gradients are for atoms at rest. Vzz is the tensor's principal value of largest size. A coupling is the size of eQVzz/h, for the isotope's tabulated quadrupole moment Q (Stone, IAEA, INDC(NDS)-0833, 2021). A site's number counts its element's sites in the structure's order.", "Spin–orbit coupling is left out, which can move the gradients at and beside Au. In our tests it moved some heavy elements' by next to nothing, and Bi's in Bi₂Se₃ by over half."], "structure": {"cell": {"a": 4.095, "c": 11.293}, "sites": [["Ca", "2g", 0, 0.5, 0.2596], ["Pd", "1a", 0, 0, 0], ["Pd", "1b", 0.5, 0.5, 0], ["Pd", "2g", 0, 0.5, 0.6564], ["Au", "1c", 0.5, 0.5, 0.5], ["Ga", "1d", 0, 0, 0.5], ["Ga", "2g", 0, 0.5, 0.8718]], "relaxed_in": "r²SCAN", "starting_structure": "a calculated one from the Alexandria database"}, "values": {"sites": {"Ca": {"Vzz_1e21_V_per_m2": 1.61, "asymmetry": 0.2, "isotope": "43Ca", "quadrupole_coupling_size_MHz": 1.59, "highest_NQR_line_MHz": 0.339}, "Pd1": {"Vzz_1e21_V_per_m2": 4.86, "asymmetry": 0.0, "isotope": "105Pd", "quadrupole_coupling_size_MHz": 77.6, "highest_NQR_line_MHz": 23.3}, "Pd2": {"Vzz_1e21_V_per_m2": 4.45, "asymmetry": 0.0, "isotope": "105Pd", "quadrupole_coupling_size_MHz": 71.1, "highest_NQR_line_MHz": 21.3}, "Pd3": {"Vzz_1e21_V_per_m2": -5.77, "asymmetry": 0.67, "isotope": "105Pd", "quadrupole_coupling_size_MHz": 92.2, "highest_NQR_line_MHz": 25.7}, "Au": {"Vzz_1e21_V_per_m2": -2.88, "asymmetry": 0.0, "Vzz_axis": "along c", "isotope": "197Au", "quadrupole_coupling_size_MHz": 38.1, "highest_NQR_line_MHz": 19.0}, "Ga1": {"Vzz_1e21_V_per_m2": -3.66, "asymmetry": 0.0, "isotope": "69Ga", "quadrupole_coupling_size_MHz": 15.1, "highest_NQR_line_MHz": 7.56}, "Ga2": {"Vzz_1e21_V_per_m2": -7.5, "asymmetry": 0.05, "isotope": "69Ga", "quadrupole_coupling_size_MHz": 31.0, "highest_NQR_line_MHz": 15.5}}}, "ground_state": {"method": "r²SCAN", "program": "our DFT code", "energy_above_hull_meV_per_atom": 94, "magnetic_order": "none"}, "notes_on_the_results": {"notes": ["By Löwdin's projections in our DFT code, Au's d orbitals hold 9.67 electrons, and dxy + dx²−y² − (dxz + dyz)/2 − dz² is −0.03, with z along the axis of Vzz. These counts move charge from anions to cations, so they compare only between sites with like neighbours, and to about 0.03 electron. A positive imbalance makes Vzz more positive, but uneven p orbitals, which aren't counted, often outweigh it.", "The gradient at Pd1, Pd2 and Pd3 is what is left of large parts that cancel. In our repeats of gradients over 0.3 × 10²¹ V/m² that passed our other checks, our DFT code's and VASP's sizes differed by over a quarter at 3 of 36 sites of Pd.", "The gradient at Au is less sure than the known error says. Those of linear gold(I) were 11 to 38% too small, and those of square-planar gold(III) up to 1.9 mm/s off, most of all where the measured one is near zero.", "At Ca, Pd1, Pd2, Pd3, Ga1 and Ga2, a coarser mesh of k-points may change the gradient by up to a quarter, or by 0.04 × 10²¹ V/m² where it is small."]}, "run_times": {"this_property": ["Our DFT code, r²SCAN single point with electric field gradients (10 atoms, 1,960 k-points): 81 s on 4 vCPUs (Intel Xeon).", "Our DFT code, r²SCAN single point with electric field gradients on a coarser k-mesh as a check (10 atoms, 968 k-points): 39 s on 4 vCPUs (Intel Xeon).", "Our DFT code, r²SCAN single point (10 atoms, 432 k-points): 51 s on 4 vCPUs (Intel Xeon).", "Together these used 11 vCPU-minutes."]}}